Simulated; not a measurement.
{"formula": "V2RhPd2Pt", "space_group": "Pmc2_1", "property": "orbital make-up of the electronic states", "method": {"name": "r²SCAN, with Löwdin's projections of the states", "program": "our DFT code", "known_error": "In our tests on 61 crystals, our DFT code and VASP agreed within 0.05 eV on a centre and 1 point on a share nine times in ten, but another choice of orbitals often changes a share by 10 to 60% of itself, and typically moves a centre by 0.1 eV, or by 0.3 for an early metal's d and 0.7 for a metal's p."}, "notes": ["Our DFT code projects the states on free atoms' orbitals, made orthogonal by Löwdin's method, and our own script averages over energy, so counts and shares are approximate.", "A shell's centre is the mean energy of the middle 80% of its filled states, over all its element's atoms, and its marks are the means around their 10% and 90% points. Its count includes its share of the bonds, so a formally empty shell has one too.", "Energies are from the Fermi level, and states are counted down to −12 eV, or −17 for V 3d. A shell may have gaps between its marks, so its centre is a mean and needn't be a level. Weight in a distant band can pull a mark far out, and the centre too.", "Densities of states are of both spins, and are converged to about 5%, except beside narrow peaks and in dips. Those at the Fermi level are averaged over about 0.1 eV, so beside a steep edge they take in its tail.", "The rest of the states lies in shells that aren't named, such as most elements' outer s, or in no orbital, as between the atoms. Most metals' empty p shells aren't projected on, so their neighbours' counts and shares take in part of that weight.", "These states are calculated without spin–orbit coupling, which would split Pt 5d.", "The remaining notes are on the crystal's structure and ground state.", "r²SCAN can give a metal moments that are too large, or that the real one lacks, and can choose the wrong order.", "r²SCAN's large moments on V made several metals' volumes over 5% too large in our tests."], "caution": "The crystal's structure or ground state is in some doubt; see the notes after the results.", "values": {"filled_shells": {"V 3d": {"electrons_per_atom": 3.7, "centre_eV": -2.05, "lower_mark_eV": -5.0, "upper_mark_eV": -0.3}, "Rh 4d": {"electrons_per_atom": 8.3, "centre_eV": -3.03, "lower_mark_eV": -5.4, "upper_mark_eV": -0.9}, "Pd 4d": {"electrons_per_atom": 9.2, "centre_eV": -3.47, "lower_mark_eV": -5.3, "upper_mark_eV": -1.5}, "Pt 5d": {"electrons_per_atom": 8.9, "centre_eV": -4.02, "lower_mark_eV": -5.7, "upper_mark_eV": -1.5}}, "states_at_the_fermi_level_per_eV_per_atom": 0.81, "mean_states_per_eV_per_atom_in_ranges_from_the_fermi_level": {"−1.5 to 0 eV": 0.9, "−0.3 to 0 eV": 0.85, "0 to 0.3 eV": 0.88, "0 to 1.5 eV": 0.97}, "shares_at_the_fermi_level_percent": {"V 3d": 54, "Pd 4d": 14, "Rh 4d": 14, "Pt 5d": 8, "the rest": 10}, "states_at_the_fermi_level_per_eV_per_atom_of_its_element": {"V 3d": 1.31, "Rh 4d": 0.68, "Pd 4d": 0.35, "Pt 5d": 0.39}}, "structure": {"cell": {"a": 3.86, "b": 8.188, "c": 5.443}, "sites": [["V", "2a", 0, 0.1661, 0], ["V", "2b", 0.5, 0.3482, 0.275], ["Rh", "2a", 0, 0.4845, 0.0274], ["Pd", "2a", 0, 0.1706, 0.5001], ["Pd", "2b", 0.5, 0.0107, 0.2477], ["Pt", "2b", 0.5, 0.3314, 0.7717]], "relaxed_in": "r²SCAN", "starting_structure": "a calculated one from the Alexandria database"}, "ground_state": {"method": "r²SCAN", "program": "our DFT code", "energy_above_hull_meV_per_atom": 51, "magnetic_order": "antiferromagnetic"}, "notes_on_the_results": {"notes": ["Within 1.5 eV of the Fermi level the density of states, per eV and atom and averaged over about 0.1 eV, is highest (1.12) at +1.20 eV. Within 1.5 eV of the Fermi level it is lowest (0.81) at the Fermi level.", "The remaining notes are on the crystal's structure and ground state.", "In its magnetic order, a distortion shifts atoms by up to 0.01 Å, which is averaged out in the structure that is given."]}, "run_times": {"this_property": ["Our DFT code, r²SCAN single point with density of states (24 atoms, 175 k-points, 864-point k-mesh for the density of states, spin-polarised): 13 min on 16 vCPUs (Intel Xeon)."]}}